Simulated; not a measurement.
{"formula": "CsRe(H3PO4)(HPO4)2", "space_group": "P-1", "property": "orbital make-up of the electronic states", "method": {"name": "r²SCAN, with Löwdin's projections of the states", "program": "our DFT code", "known_error": "In our tests on 61 crystals, our DFT code and VASP agreed within 0.05 eV on a centre and 1 point on a share nine times in ten, but another choice of orbitals often changes a share by 10 to 60% of itself, and typically moves a centre by 0.1 eV, or by 0.3 for an early metal's d and 0.7 for a metal's p."}, "notes": ["Our DFT code projects the states on free atoms' orbitals, made orthogonal by Löwdin's method, and our own script averages over energy, so counts and shares are approximate.", "A shell's centre is the mean energy of the middle 80% of its filled states, over all its element's atoms, and its marks are the means around their 10% and 90% points. Its count includes its share of the bonds, so a formally empty shell has one too.", "Energies are from the valence-band top, and states are counted down to −12 eV, or −17 for Cs 5p. A shell may have gaps between its marks, so its centre is a mean and needn't be a level. Weight in a distant band can pull a mark far out, and the centre too.", "The shares of the highest filled and the lowest empty state are means over any states that are degenerate with them. Those within 0.3 eV can differ, since a flatter band nearby can outweigh that state.", "The rest of the states lies in shells that aren't named, such as most elements' outer s, or in no orbital, as between the atoms. Most metals' empty p shells aren't projected on, so their neighbours' counts and shares take in part of that weight.", "The empty d shell of Cs isn't projected on, so the other atoms' shares take in part of that weight.", "These states are calculated without spin–orbit coupling, which would split Cs 5p and Re 5d.", "The remaining notes are on the crystal's structure and ground state.", "The magnetic orders were compared without spin–orbit coupling, which is strong on Re, and can change which is lowest.", "r²SCAN can choose the wrong magnetic order, or give one to a crystal that really has none."], "caution": "Some of these results are doubtful; see the notes after them.", "structure": {"cell": {"a": 8.675, "b": 8.668, "c": 8.818, "alpha": 116.86, "beta": 102.05, "gamma": 97.34}, "sites": [["Cs", "2i", 0.1541, 0.2617, 0.4301], ["Re", "2i", 0.0605, 0.5418, 0.1412], ["H", "2i", 0.2035, 0.9744, 0.9825], ["H", "2i", 0.301, 0.9729, 0.7346], ["H", "2i", 0.4303, 0.7391, 0.3204], ["H", "2i", 0.4339, 0.3041, 0.9391], ["H", "2i", 0.443, 0.701, 0.7773], ["P", "2i", 0.1748, 0.2283, 0.8898], ["P", "2i", 0.2628, 0.7433, 0.9987], ["P", "2i", 0.3734, 0.7436, 0.5461], ["O", "2i", 0.0323, 0.2417, 0.7608], ["O", "2i", 0.1221, 0.5996, 0.8296], ["O", "2i", 0.1648, 0.3345, 0.0824], ["O", "2i", 0.1738, 0.0362, 0.8384], ["O", "2i", 0.2006, 0.6379, 0.4353], ["O", "2i", 0.2175, 0.9273, 0.0686], ["O", "2i", 0.2654, 0.6966, 0.15], ["O", "2i", 0.3338, 0.3219, 0.875], ["O", "2i", 0.3857, 0.9437, 0.6705], ["O", "2i", 0.4227, 0.7504, 0.9587], ["O", "2i", 0.4584, 0.6625, 0.655], ["O", "2i", 0.5114, 0.2568, 0.5685]], "relaxed_in": "r²SCAN", "starting_structure": "a calculated one from the Open Quantum Materials Database"}, "values": {"filled_shells": {"Cs 5p": {"electrons_per_atom": 6.0, "centre_eV": -7.64, "lower_mark_eV": -7.9, "upper_mark_eV": -6.8}, "Re 5d": {"electrons_per_atom": 4.9, "centre_eV": -3.63, "lower_mark_eV": -8.0, "upper_mark_eV": -0.6}, "H 1s": {"electrons_per_atom": 0.4, "centre_eV": -9.59, "lower_mark_eV": -11.7, "upper_mark_eV": -6.4}, "P 3p": {"electrons_per_atom": 1.1, "centre_eV": -7.42, "lower_mark_eV": -9.7, "upper_mark_eV": -4.5}, "O 2p": {"electrons_per_atom": 5.0, "centre_eV": -5.14, "lower_mark_eV": -9.3, "upper_mark_eV": -2.8}}, "shares_within_0.3_eV_of_the_valence_band_top_percent": {"Re 5d": 64, "O 2p": 32, "P 3p": 2, "the rest": 2}, "shares_within_0.3_eV_of_the_conduction_band_bottom_percent": {"Re 5d": 84, "O 2p": 12, "P 3p": 1, "the rest": 3}, "shares_of_the_highest_filled_state_percent": {"Re 5d": 64, "O 2p": 32, "P 3p": 2, "the rest": 2}, "shares_of_the_lowest_empty_state_percent": {"Re 5d": 77, "O 2p": 19, "P 3p": 1, "the rest": 3}}, "ground_state": {"method": "r²SCAN", "program": "our DFT code", "energy_above_hull_meV_per_atom": 0, "magnetic_order": "antiferromagnetic"}, "notes_on_the_results": {"notes": ["What a shell has below the lowest energy that is counted, as in the 2s bands of N, O and F, is left out, so its count can be short. That limit may run through a band here, so the marks and centres of H 1s may depend on it.", "The highest energy at which Cs 5p holds most of the states is −7.58 eV, with no empty range between that and the next filled states.", "The remaining notes are on the crystal's structure and ground state.", "Without a U, the gap in r²SCAN of a compound with moments on an open d shell can be several times too narrow."]}, "run_times": {"this_property": ["Our DFT code, r²SCAN single point with density of states (44 atoms, 48 k-points, 448-point k-mesh for the density of states, spin-polarised): 13 min on 16 vCPUs (AMD EPYC)."]}}